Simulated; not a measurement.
{"formula": "TeSe2", "space_group": "R-3m", "property": "band gap", "method": {"name": "HSE06, without phonons or spin–orbit coupling, but for the values that name the coupling", "program": "dft", "known_error": "In our tests on 27 semiconductors to which it gave under 1 eV, HSE06 missed the measured gap by 0.2 eV on average."}, "notes": ["HSE06's band edges were sought on its k-mesh, at points where the ground state's bands lie at or near their edges, and where its own levels pointed to a narrower gap. So a place that symmetry doesn't fix is usually taken from those bands, and is only rough.", "The change that spin–orbit coupling makes to the gap is from HSE06 made self-consistent with it.", "In our tests on 16 gaps under 4 eV, HSE06 with the coupling was 0.2 eV narrower than measured on average, and it can be 1 eV narrower in an ionic crystal.", "Coordinates of k are in the reciprocal axes of the conventional cell.", "The remaining notes are on the crystal's structure and ground state.", "The ground state's two gaps alone don't show whether spin–orbit coupling has inverted the bands."], "caution": "Some of these results are doubtful; see the notes after them.", "structure": {"cell": {"a": 3.937, "c": 18.792}, "sites": [["Te", "3a", 0, 0, 0], ["Se", "6c", 0, 0, 0.2448]], "relaxed_in": "r²SCAN+rVV10", "starting_structure": "a calculated one from the Open Quantum Materials Database"}, "values": {"band_gap_eV": 0.41, "gap_type": "indirect, but nearly direct", "valence_top_at": "near k = (0.04, 0.02, 1.5)", "conduction_bottom_at": "zone-boundary point k = (0, 0, 1.5)", "least_direct_gap_eV": 0.43, "least_direct_gap_at": "zone-boundary point k = (0, 0, 1.5)", "band_gap_with_spin_orbit_eV": 0.25, "gap_type_with_spin_orbit": "direct, or nearly so", "least_direct_gap_with_spin_orbit_eV": 0.25}, "ground_state": {"method": "r²SCAN+rVV10", "program": "dft", "energy_above_hull_meV_per_atom": 19, "band_gap_eV": 0.22, "band_gap_with_spin_orbit_eV": 0.1, "magnetic_order": "none"}, "notes_on_the_results": {"notes": ["At their nearest, the two edges' k-points lie 0.10 Å⁻¹ apart.", "In so narrow a gap the coupling may have inverted the bands, which this calculation doesn't check.", "The remaining notes are on the crystal's structure and ground state.", "The crystal's relaxation began in space group C2/m with 3 atoms in the primitive cell, and ended within 0.03 Å of the higher symmetry of space group R-3m.", "The crystal lies 19 meV per atom above another structure of this formula, one from the Materials Project in space group C2, whose strongest bonds, judged by their lengths, form chains."]}, "run_times": {"this_property": ["HSE06 single point with band energies, 2 runs (3 atoms, 196 k-points, bands at 3 k-points): 11 s each on 16 vCPUs (AMD EPYC).", "HSE06+SOC single point with band energies, 3 runs (3 atoms, 196 k-points): from 54 s (bands at 1 k-point) to 79 s (bands at 3 k-points) on 16 vCPUs (AMD EPYC), summing to 3.4 min.", "Together these used 61 vCPU-minutes."]}}